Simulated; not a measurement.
{"step": "AlH3(N(CH3)3)* → AlH3* + N(CH3)3*", "covered_by": "chd*, 3 in the cell, or 1.9 a nm²", "abbreviations": {"chd": "1,3-cyclohexadiene, C6H8"}, "face": "RuAl(100)", "about": "Part of a network of reactions for the thermal atomic layer deposition of RuAl on itself. The slab was cut from the crystal at rev-vdW-DF2's lattice (a = 2.993 Å), and is 8.8 Å thick, with its lowest 57% of atoms held and Al outermost. In rev-vdW-DF2 it had the lowest surface energy of 8 endings of 5 low-index faces that aren't polar, each in its smallest cell, at chemical potentials midway between those of the film's equilibria with its two neighbouring solids. In rev-vdW-DF2's tests of this slab with Cl, CO and an adatom, a finer k-mesh than the energies' moved an energy of adsorption by up to 0.02 eV (0.9%), a wider cell (where the site was the same) by 0.02 eV (0.9%), and more held layers by 0.02 eV (1.2%), where the percentages are of those energies' mean size.", "method": "Plane-wave PAW DFT in our DFT code. rev-vdW-DF2 made the structures and vibrations, from starts that learned potentials proposed, and r²SCAN+rVV10, optB88-vdW and RPBE are single points on those structures. optB88-vdW is close kin to rev-vdW-DF2, so their agreement shows little. RPBE has no dispersion, so it binds large fragments too weakly, to the slab and to each other. A star marks what is adsorbed. Energies are electronic, with no zero-point energy unless they say so. PET-MAD ran with D3 dispersion. The slab is Al72Ru54, with its lowest 72 atoms held, in a cell of 1.61 nm² by 30 Å, with a dipole correction. Its k-mesh is 2×2 shifted for structures and 3×3 for energies, which are extrapolated from a Gaussian smearing of 0.2 eV. Each energy had a search for lower electronic states. rev-vdW-DF2's also tested for a magnet, and the other methods have spin only where it found one. In a bond or a structure the slab's atoms are marked (s) and the layer's (l), and z is from the slab's highest atom under the layer alone. Atoms count as bonded within 1.22 times the sum of their covalent radii plus 0.1 Å, and hollows of different stacking aren't told apart. Wavenumbers are with the slab held still, so by the reduced mass the stretch of a bond to one of its atoms is too low, by up to about half where that atom is much the lighter. The layer is held still too, so the stretch of a heavy atom's bond to one of its light atoms can be several times too low. The layer's copies are spectators, and whatever the equation names is added to them. Every structure has that same count, which stay whole on the slab but are arranged anew, and its energy is taken against the layer alone, as its own search arranged it, which needn't be the lowest way. What is added can squeeze the spectators into the rest of a small cell, which can cost more than on a wide face at this coverage. Only a metal atom that is added, bare or in a complex, may bond to spectators, and not if one of its ligands is their like. Any other bond to one counts as another species, and so as another step. Whether such a layer would form, or last at a process's temperature, isn't tested here. Each reactant and product is at its lowest found, in a cell of its own with the whole layer. But AlH3(N(CH3)3)* was sought by landing the free molecule, so a lower form may lie behind a barrier. A path may pass through such a form, and the values still count from the given one.", "the_layer_alone_in_rev-vdW-DF2": {"copies_by_their_bonds": {"C to 1 Al (×4)": 2, "C to 1 Al (×3)": 1}}, "search": "The learned potential PET-MAD began 36 scans and 80 guesses with the bonds half made, tried tops in 144 further arrangements of the spectators, and refined the lowest. DFT tried 3 of its lowest paths, and a lower one may exist. Moves between sites, of the spectators too, are taken to be faster than the step.", "known_errors": ["Against 15 barriers of small molecules on Ru, Rh, Ir and NiAl, derived from measurements (three are those of functionals that match molecular beams, one of them RPBE), the mean absolute error was 0.41 eV (46% of the mean size) in rev-vdW-DF2, 0.50 (55%) in r²SCAN+rVV10, 0.35 (39%) in optB88-vdW and 0.16 (18%) in RPBE. On average rev-vdW-DF2 put the 7 from the gas 0.56 eV (77%) too low, the 5 splittings on the surface 0.29 eV (31%) too low and the 3 recombinations 0.28 eV (22%) too high. In rev-vdW-DF2, 29 differences between them of over 0.2 eV (0.87 on average) were 58% off, and 86% had the right sign. So rev-vdW-DF2 missed our pass mark (0.2 eV and 25%, with differences under 50% off and 85% right in sign). RPBE met it. Trends between faces are barely tested. No measured case had a halogen, a precursor or a large ligand, or was on Mo or a silicide.", "In all 26 whole reactions that were checked against tabulated enthalpies (of metal halides, carbonyls and RuO₄), all four methods put the way from the gaseous precursor to the film too far uphill, by a mean 1.6 to 1.9 eV a molecule (47% to 57% of the mean size). Their spread doesn't show this error, and how it's shared among the steps is unknown.", "That check is of clean faces. Among spectators only two values were checked, water's binding among O on Ru and CO's barrier to burning among O on Rh (with 0.44 of a layer, against the measured 0.5), and the mean absolute error was 0.18 eV (20% of the mean size) in rev-vdW-DF2, 0.33 (37%) in r²SCAN+rVV10, 0.18 (21%) in optB88-vdW and 0.27 (30%) in RPBE. These are too few for a pass.", "A lower arrangement may exist. A fragment that is no step's reactant has seldom had such a start.", "Of 161 random states and tops on covered faces, a search twice as long from another seed found one lower by over 0.1 eV for 29 (18%), by 1.12 eV at most, and only a higher one for 25. It found one for 1 of the 2 that had none.", "In 14 random cases with no spin in the narrower cells, VASP's r²SCAN+rVV10 gave the saddles' heights over their two ends within 0.008 eV of this program's on average (1.0% of their mean size), and 0.04 eV at worst."], "outcome": "On the lowest proposed path DFT couldn't converge this step's saddle, so the barrier is only an estimate, which may be too high or too low. The top is no stationary point: DFT relaxed it with its reacting coordinates held where PET-MAD's path was highest, and with springs on any other bond within the adsorbate that was about to part. Its distances from the slab were held too, as a first relaxation slid away from that point or was otherwise unsound. ", "top_above_the_reactants_eV": {"clean": {"rev-vdW-DF2": 0.75, "r²SCAN+rVV10": 0.89, "optB88-vdW": 0.74, "RPBE": 0.61}}, "top_above_the_free_molecule_eV": {"clean": {"rev-vdW-DF2": -1.35, "r²SCAN+rVV10": -1.44, "optB88-vdW": -1.33, "RPBE": -0.67}}, "entrance": "PET-MAD pressed the molecule through the layer onto the slab and lifted it off in several ways, and DFT relaxed only the highest point of the lowest one or two, with the height of its centre held and springs that keep its bonds from stretching far, which can raise it. A point whose layer then moved by over 0.8 Å is passed over, so the easiest way in may be lower. It lay 5.2 Å from the slab, and at -0.23 eV against the free molecule in rev-vdW-DF2. So no clear barrier over the gas was seen, but the potential may hide one further in.", "in_rev-vdW-DF2": {"apart": {"AlH3(N(CH3)3)*": "Al to 4 Al and 1 Ru; H to 1 Al (×3)"}, "at_the_top": {"bonds_to_the_slab_Å": {"Al1–Al(s)": [2.56, 2.61, 2.65, 2.7], "Al1–Ru(s)": [2.62], "H15–Al(s)": [1.82], "H16–Al(s)": [1.81], "H17–Al(s)": [1.82]}, "own_bonds_Å": {"C2–N6": 1.45, "N6–C7": 1.45, "N6–C11": 1.45, "Al1–H15": 1.76, "Al1–H16": 1.73, "Al1–H17": 1.78}, "bader_charge_e": -0.75, "bader_charges_e": {"Al1": 1.73, "C2": 0.34, "N6": -0.98, "C7": 0.35, "C11": 0.34}, "work_function_eV": {"the_layer_alone": 3.58, "with_it": 3.57}, "wavenumbers_cm-1": "35i 15i 16 35 49 61 223 247 251 261 262 277 334 414 416 585 588 729 822 859 1018 1037 1037 1040 1084 1087 1142 1163 1231 1268 1272 1274 1359 1389 1392 1424 1427 1429 1432 1444 1454 1458 2799 2802 2816 2953 2969 2970 3002 3013 3017", "to_the_nearest_spectators_Å": ["H16–H(l) 2.32", "H15–H(l) 2.41", "H4–H(l) 2.42"], "structure_Å": "Al1 0.00 0.00 1.22; C2 1.02 -2.30 4.72; H3 1.92 -1.67 4.70; H4 1.03 -2.95 3.83; H5 1.08 -2.96 5.62; N6 -0.16 -1.47 4.72; C7 -0.17 -0.52 5.81; H8 -0.22 -1.02 6.81; H9 0.73 0.10 5.78; H10 -1.05 0.14 5.72; C11 -1.38 -2.25 4.65; H12 -2.25 -1.58 4.57; H13 -1.36 -2.90 3.76; H14 -1.53 -2.90 5.55; H15 -1.73 -0.05 1.56; H16 0.01 1.70 1.55; H17 1.74 -0.08 1.59; Ru(s) 0.03 -0.10 -1.40; Al(s) 0.01 2.13 -0.21; Al(s) 2.25 -0.11 -0.16; Al(s) -2.19 -0.08 -0.20; Al(s) 0.02 -2.30 -0.20; H(l) -1.69 3.12 2.24; H(l) -3.78 -1.13 2.22; H(l) 2.70 -4.01 2.44"}}, "notes": ["Some of the clean face's values are from a cell of another width."], "notes_on_the_results": {"doubts": ["Another path has a saddle in rev-vdW-DF2, at +1.05 eV from this top."]}, "run_times": ["a search for a fragment's layers with the learned potential PET-MAD (252 atoms): 9,763 s on 16 vCPUs (AMD EPYC).", "anneals by molecular dynamics, and relaxations with a learned potential, and not DFT (168 atoms): 52 s on one shared H100.", "relaxations with a learned potential, and not DFT (168 atoms): 2 s on one shared H100.", "rev-vdW-DF2 relaxation of a slab in our DFT code, 4 runs (168 atoms): 242 to 292 s each on 16 vCPUs (AMD EPYC).", "rev-vdW-DF2 single point on a slab in our DFT code, with a search for lower electronic states, 4 runs (168 to 185 atoms): 90 to 705 s each on 16 vCPUs (AMD EPYC, Intel Xeon).", "a search for a fragment's poses with the learned potential PET-MAD (143 atoms): 1,242 s on 16 vCPUs (AMD EPYC).", "a search for a step's saddles with the learned potential PET-MAD, 2 runs (143 to 185 atoms): 3,221 to 7,051 s each on 16 vCPUs (AMD EPYC, Intel Xeon).", "a search for a fragment's poses among spectators with the learned potential PET-MAD (185 atoms): 2,983 s on 16 vCPUs (Intel Xeon).", "rev-vdW-DF2 search for a saddle and its ends in our DFT code, with the learned potential PET-MAD choosing the steps, 2 runs (185 atoms): 1,036 to 3,264 s each on 16 vCPUs (AMD EPYC, Intel Xeon).", "r²SCAN+rVV10 single point on a slab in our DFT code, with a search for lower electronic states, 2 runs (168 to 185 atoms): 409 to 425 s each on 16 vCPUs (AMD EPYC, Intel Xeon).", "optB88-vdW single point on a slab in our DFT code, with a search for lower electronic states, 2 runs (168 to 185 atoms): 94 to 149 s each on 16 vCPUs (AMD EPYC, Intel Xeon).", "RPBE single point on a slab in our DFT code, with a search for lower electronic states, 2 runs (168 to 185 atoms): 78 to 157 s each on 16 vCPUs (AMD EPYC, Intel Xeon).", "rev-vdW-DF2 relaxation of a held top in our DFT code, with the learned potential PET-MAD choosing the steps (185 atoms): 132 s on 16 vCPUs (AMD EPYC).", "rev-vdW-DF2 force constants of an adsorbate by finite differences in our DFT code, 3 runs (185 atoms): 1,089 to 1,911 s each on 16 vCPUs (AMD EPYC, Intel Xeon)."]}